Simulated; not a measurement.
{"material": "amorphous In₀.₇Hf₀.₃O₁.₆₅ on 4H-SiC", "family": "amorphous insulators on GaN and silicon carbide", "design": {"channel": "4H-SiC", "host": "In", "guest": "Hf", "share": 0.3, "nitrogen": 0}, "what": "one cell of amorphous In₀.₇Hf₀.₃O₁.₆₅", "formula": "Hf12In28O66", "method": "Quenched from the melt with the learned potential PET-MAD, which also gave the vibrations, and relaxed with its cell in r²SCAN (our DFT code). The gap with vibrations is from one snapshot, so its difference from the gap at rest is noisy. A gap is at Γ. It passes over one filled level for every 20 anions, and up to as many empty ones that are spread over fewer than ten atoms. The optical permittivity is from r²SCAN in VASP.", "check_against_measurements": {"summary": "Barriers for holes were compared with 18 photoemission values from three groups, mostly of simple oxides on GaN. A change of insulator within one group's values was 0.63 eV off, against 1.03 eV for predicting no change, but among the metal oxides alone it was hardly better than predicting no change. Barriers for electrons failed the same check (1.6 eV off, no better than no change), and oxynitrides, the interface's own dipole and the other properties are unchecked.", "properties": {"barrier for holes": {"bar": "missed, with an error in a change of 0.63 eV, where 0.5 was allowed and predicting no change gives 1.03", "least_change_taken_as_resolved": "0.65 eV"}}, "failed": {"barrier for electrons": "an error in a change of 1.63 eV, against a bar of 0.50 and 1.60 for predicting no change"}}, "known_limit": "Against 12 measured cases on GaN and SiC, ten of this method's conduction edges were within about 0.8 eV, as often high as low. MgO's was about 3 eV too low, and that of an oxide of Al and Ti 1.5 eV too high. So a change in the barrier for electrons between insulators was no better than predicting none.", "caveats": ["By our own rule, a cell is partly crystallised if its cations' strongest Bragg peak is over half a perfect crystal's. Glassy ones have 0.15 to 0.4 of it, and some lie between.", "The hybrid's gaps of these glasses can miss those of real films by about 2 eV either way. Silica's is 9.9 eV against a measured 8.9 (Afanas'ev and Stesmans, 2000), and MgO's barriers on GaN are 2.3 eV for holes and 0.1 for electrons, against a measured 1.2 and 2.8 (Supardan and colleagues, 2019)."], "quench_ps": 14.4, "partly_crystallised": false, "density_g_cm3": 7.862, "optical_permittivity_zz": 4.398, "gap_ev": {"r2scan": 2.281, "hse06": 3.254, "dielectric_dependent_pbe0": 3.78, "dielectric_dependent_pbe0_with_vibrations": 3.645}, "cations": {"Hf": {"anions_around": 6.667, "median_bond_angstrom": 2.129}, "In": {"anions_around": 5.607, "median_bond_angstrom": 2.164}}, "largest_force_left_ev_angstrom": 0.028, "structure_from_learned_potential": {"lattice_angstrom": [[11.13, 0.0, 0.0], [0.0, 11.13, 0.0], [0.0, 0.0, 11.13]], "sites_fractional": [["O", 0.4449, 0.2434, 0.6217], ["Hf", 0.6681, 0.2267, 0.0815], ["In", 0.5089, 0.1664, 0.7775], ["In", 0.7201, 0.6152, 0.8043], ["Hf", 0.6885, 0.9466, 0.8914], ["Hf", 0.3733, 0.6222, 0.3216], ["O", 0.361, 0.4362, 0.266], ["O", 0.513, 0.6271, 0.2029], ["O", 0.2413, 0.7433, 0.4016], ["O", 0.9887, 0.8891, 0.7567], ["O", 0.1134, 0.5773, 0.8987], ["O", 0.8015, 0.3391, 0.9997], ["In", 0.5639, 0.8576, 0.6228], ["In", 0.0009, 0.7002, 0.8049], ["O", 0.6203, 0.0596, 0.0259], ["In", 0.5327, 0.6931, 0.0258], ["Hf", 0.6376, 0.7137, 0.3202], ["In", 0.9913, 0.2175, 0.158], ["Hf", 0.9816, 0.9834, 0.923], ["In", 0.2519, 0.3163, 0.3775], ["O", 0.9113, 0.9342, 0.4923], ["O", 0.122, 0.4721, 0.6222], ["O", 0.5989, 0.5338, 0.934], ["O", 0.6417, 0.7701, 0.8837], ["O", 0.5833, 0.1842, 0.2414], ["Hf", 0.1025, 0.7861, 0.2782], ["In", 0.8833, 0.7496, 0.089], ["O", 0.6722, 0.1749, 0.6651], ["O", 0.1463, 0.0479, 0.8505], ["In", 0.7344, 0.4843, 0.5011], ["O", 0.5048, 0.9831, 0.8102], ["O", 0.7229, 0.6703, 0.1454], ["In", 0.3098, 0.6496, 0.7833], ["O", 0.6527, 0.508, 0.6636], ["O", 0.4913, 0.9974, 0.5223], ["In", 0.9548, 0.5234, 0.3152], ["O", 0.6755, 0.8878, 0.2699], ["In", 0.1962, 0.7116, 0.0207], ["In", 0.1714, 0.9093, 0.7202], ["O", 0.5435, 0.3703, 0.1017], ["O", 0.3828, 0.4801, 0.741], ["O", 0.6061, 0.2653, 0.8985], ["O", 0.7266, 0.0949, 0.4406], ["In", 0.4343, 0.4188, 0.9433], ["In", 0.074, 0.0707, 0.4826], ["O", 0.4778, 0.8646, 0.0696], ["O", 0.1454, 0.9635, 0.3404], ["O", 0.8579, 0.5918, 0.9425], ["O", 0.2021, 0.86, 0.141], ["In", 0.8106, 0.045, 0.615], ["O", 0.7273, 0.3913, 0.2394], ["O", 0.3304, 0.5413, 0.4906], ["O", 0.9989, 0.4112, 0.163], ["O", 0.4683, 0.7715, 0.3781], ["O", 0.2692, 0.8224, 0.8627], ["O", 0.5549, 0.5362, 0.4069], ["O", 0.2248, 0.9841, 0.5654], ["In", 0.3767, 0.9498, 0.9429], ["O", 0.8319, 0.0809, 0.8539], ["In", 0.7739, 0.2602, 0.8162], ["In", 0.7215, 0.4941, 0.0768], ["O", 0.3659, 0.6177, 0.9619], ["O", 0.8265, 0.9014, 0.9949], ["O", 0.1333, 0.2861, 0.7672], ["In", 0.5419, 0.9952, 0.195], ["O", 0.1633, 0.7121, 0.6719], ["O", 0.7182, 0.9161, 0.7091], ["O", 0.8982, 0.3831, 0.7603], ["O", 0.8996, 0.3911, 0.4716], ["O", 0.0345, 0.267, 0.9776], ["O", 0.0181, 0.6854, 0.4347], ["Hf", 0.2165, 0.0406, 0.1849], ["In", 0.4869, 0.5538, 0.5919], ["In", 0.3401, 0.9125, 0.4306], ["In", 0.9774, 0.4387, 0.9408], ["O", 0.7977, 0.6142, 0.3803], ["O", 0.26, 0.3728, 0.0146], ["O", 0.8658, 0.6575, 0.684], ["O", 0.3597, 0.2567, 0.8458], ["O", 0.1806, 0.2192, 0.2306], ["O", 0.0153, 0.65, 0.181], ["O", 0.3757, 0.0133, 0.2754], ["O", 0.3095, 0.0938, 0.033], ["O", 0.6481, 0.3236, 0.4466], ["In", 0.2869, 0.3302, 0.6735], ["Hf", 0.0135, 0.3285, 0.6303], ["Hf", 0.1976, 0.2114, 0.926], ["In", 0.189, 0.4546, 0.1629], ["O", 0.938, 0.8584, 0.242], ["O", 0.4485, 0.7211, 0.6688], ["O", 0.244, 0.6353, 0.1897], ["O", 0.9581, 0.1559, 0.6123], ["O", 0.9631, 0.1486, 0.3464], ["O", 0.1686, 0.2492, 0.5274], ["Hf", 0.5345, 0.3672, 0.2894], ["Hf", 0.1612, 0.6067, 0.5165], ["O", 0.0579, 0.055, 0.0778], ["O", 0.8118, 0.1522, 0.1784], ["Hf", 0.5534, 0.1695, 0.4969], ["In", 0.8346, 0.9927, 0.3108], ["In", 0.8626, 0.7561, 0.5235], ["In", 0.8042, 0.2538, 0.3582], ["O", 0.0313, 0.8028, 0.9694], ["O", 0.6748, 0.7602, 0.5033], ["O", 0.4289, 0.2555, 0.3945], ["O", 0.1377, 0.4792, 0.3627]]}, "structure_after_r2scan": {"lattice_angstrom": [[11.294, -0.205, -0.349], [-0.205, 10.867, -0.265], [-0.349, -0.265, 11.057]], "sites_fractional": [["O", 0.4603, 0.2699, 0.6138], ["Hf", 0.6564, 0.2114, 0.0843], ["In", 0.5055, 0.1447, 0.7469], ["In", 0.686, 0.6264, 0.7991], ["Hf", 0.6819, 0.964, 0.8845], ["Hf", 0.3795, 0.6291, 0.3269], ["O", 0.358, 0.4429, 0.2562], ["O", 0.5146, 0.6195, 0.2086], ["O", 0.2523, 0.753, 0.3968], ["O", 0.0139, 0.8104, 0.6937], ["O", 0.0951, 0.566, 0.9237], ["O", 0.7867, 0.3358, 0.9891], ["In", 0.5682, 0.8399, 0.5818], ["In", 0.986, 0.6562, 0.7979], ["O", 0.5857, 0.033, 0.0478], ["In", 0.5354, 0.7033, 0.0427], ["Hf", 0.6548, 0.702, 0.3255], ["In", 0.9868, 0.2133, 0.1631], ["Hf", 0.9781, 0.9852, 0.9307], ["In", 0.2573, 0.3396, 0.3832], ["O", 0.9167, 0.9504, 0.4929], ["O", 0.0814, 0.5333, 0.6409], ["O", 0.5836, 0.5352, 0.9337], ["O", 0.6252, 0.7835, 0.9019], ["O", 0.5779, 0.182, 0.2545], ["Hf", 0.1012, 0.7864, 0.2747], ["In", 0.878, 0.7513, 0.0749], ["O", 0.6698, 0.1793, 0.6497], ["O", 0.121, 0.0425, 0.8407], ["In", 0.7612, 0.4939, 0.5375], ["O", 0.4909, 0.9689, 0.8054], ["O", 0.7245, 0.6672, 0.1477], ["In", 0.3718, 0.6787, 0.7793], ["O", 0.6561, 0.4638, 0.6819], ["O", 0.4873, 0.011, 0.5383], ["In", 0.9539, 0.5282, 0.317], ["O", 0.6749, 0.8775, 0.2639], ["In", 0.2052, 0.7183, 0.0111], ["In", 0.1783, 0.9001, 0.7231], ["O", 0.5325, 0.3522, 0.0847], ["O", 0.3775, 0.4793, 0.7437], ["O", 0.6392, 0.1681, 0.8926], ["O", 0.7223, 0.0936, 0.4322], ["In", 0.417, 0.4283, 0.9414], ["In", 0.0677, 0.0844, 0.4898], ["O", 0.4359, 0.8488, 0.1007], ["O", 0.1462, 0.9738, 0.35], ["O", 0.8405, 0.5959, 0.9346], ["O", 0.1862, 0.8647, 0.1408], ["In", 0.8063, 0.0471, 0.6126], ["O", 0.7177, 0.3814, 0.2249], ["O", 0.3312, 0.5308, 0.4902], ["O", 0.9924, 0.4082, 0.1612], ["O", 0.4881, 0.7757, 0.4002], ["O", 0.2784, 0.8291, 0.8722], ["O", 0.5502, 0.5373, 0.41], ["O", 0.2215, 0.0167, 0.5883], ["In", 0.4005, 0.966, 0.9615], ["O", 0.8461, 0.0734, 0.8284], ["In", 0.7755, 0.2582, 0.8048], ["In", 0.7115, 0.4901, 0.0674], ["O", 0.3668, 0.6227, 0.9582], ["O", 0.8195, 0.914, 0.9929], ["O", 0.1406, 0.301, 0.7682], ["In", 0.531, 0.9804, 0.2223], ["O", 0.2627, 0.7431, 0.6395], ["O", 0.7016, 0.9197, 0.7046], ["O", 0.905, 0.3874, 0.7668], ["O", 0.9091, 0.3972, 0.4744], ["O", 0.031, 0.2542, 0.9763], ["O", 0.0307, 0.6983, 0.4352], ["Hf", 0.2169, 0.0468, 0.1918], ["In", 0.4923, 0.4907, 0.5907], ["In", 0.3221, 0.9339, 0.452], ["In", 0.9617, 0.4326, 0.9607], ["O", 0.8005, 0.6001, 0.3863], ["O", 0.2565, 0.3713, 0.0125], ["O", 0.832, 0.639, 0.6726], ["O", 0.3667, 0.2343, 0.8411], ["O", 0.1769, 0.2289, 0.2348], ["O", 0.0053, 0.6473, 0.1767], ["O", 0.3718, 0.0223, 0.2958], ["O", 0.2936, 0.0949, 0.037], ["O", 0.6571, 0.3374, 0.4453], ["In", 0.2946, 0.3098, 0.6776], ["Hf", 0.0175, 0.35, 0.6367], ["Hf", 0.1913, 0.2115, 0.9215], ["In", 0.1823, 0.4582, 0.1577], ["O", 0.9381, 0.8598, 0.2378], ["O", 0.5247, 0.6812, 0.6772], ["O", 0.2436, 0.6414, 0.1856], ["O", 0.9492, 0.1774, 0.6085], ["O", 0.9584, 0.156, 0.346], ["O", 0.1668, 0.2777, 0.5289], ["Hf", 0.5324, 0.3781, 0.2812], ["Hf", 0.1742, 0.6201, 0.521], ["O", 0.0486, 0.049, 0.0896], ["O", 0.8035, 0.1477, 0.1718], ["Hf", 0.5607, 0.179, 0.4779], ["In", 0.8325, 0.9886, 0.3088], ["In", 0.8929, 0.7666, 0.5408], ["In", 0.8021, 0.2596, 0.3583], ["O", 0.0188, 0.8053, 0.9437], ["O", 0.7128, 0.7832, 0.4903], ["O", 0.4307, 0.2762, 0.3915], ["O", 0.1372, 0.4924, 0.3615]]}, "run_times": ["r²SCAN and HSE06 on the channel's crystal in our DFT code (8 atoms): 8 s on 16 vCPUs (Intel Xeon).", "melt, quench and vibrations of the glass with PET-MAD, 6 runs (106 atoms): 1,119 to 2,034 s each on 4 vCPUs (AMD EPYC, Intel Xeon).", "r²SCAN relaxation of the glass in our DFT code, 6 runs (106 atoms): 276 to 663 s each on 16 vCPUs (AMD EPYC, Intel Xeon).", "levels of the glass in our DFT code, once with HSE06 and twice with dielectric-dependent PBE0, 6 runs (106 atoms): 383 to 657 s each on 16 vCPUs (AMD EPYC, Intel Xeon).", "melt and quench of the insulator on the channel with PET-MAD, 10 runs (286 atoms): 1,077 to 3,033 s each on 16 vCPUs (AMD EPYC).", "r²SCAN relaxation of the stack in our DFT code, 10 runs (382 atoms): 238 to 387 s each on 16 vCPUs (AMD EPYC, Intel Xeon)."]}